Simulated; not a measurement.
{"material": "amorphous Al₀.₅Si₀.₅O₁.₀₇N₀.₄₆ on GaN", "family": "amorphous insulators on GaN and silicon carbide", "design": {"channel": "GaN", "host": "Al", "guest": "Si", "share": 0.5, "nitrogen": 0.3}, "what": "one periodic stack of amorphous Al₀.₅Si₀.₅O₁.₀₇N₀.₄₆ and GaN(0001), with two interfaces", "formula": "Al26Ga120H18N146O61Si26", "method": "Quenched from the melt with the learned potential PET-MAD, and partly relaxed in r²SCAN with the channel's inner planes held. The barriers use this stack's line-up, HSE06 edges for the channel, and dielectric-dependent PBE0 edges for the vibrating glass. The channel is two mirrored halves, whose backs are capped with hydrogen and face each other across a gap.", "check_against_measurements": {"summary": "Barriers for holes were compared with 18 photoemission values from three groups, mostly of simple oxides on GaN. A change of insulator within one group's values was 0.63 eV off, against 1.03 eV for predicting no change, but among the metal oxides alone it was hardly better than predicting no change. Barriers for electrons failed the same check (1.6 eV off, no better than no change), and oxynitrides, the interface's own dipole and the other properties are unchecked.", "properties": {"barrier for holes": {"bar": "missed, with an error in a change of 0.63 eV, where 0.5 was allowed and predicting no change gives 1.03", "least_change_taken_as_resolved": "0.65 eV"}}, "failed": {"barrier for electrons": "an error in a change of 1.63 eV, against a bar of 0.50 and 1.60 for predicting no change"}}, "known_limit": "Against 12 measured cases on GaN and SiC, ten of this method's conduction edges were within about 0.8 eV, as often high as low. MgO's was about 3 eV too low, and that of an oxide of Al and Ti 1.5 eV too high. So a change in the barrier for electrons between insulators was no better than predicting none.", "caveats": ["By our own rule, a cell is partly crystallised if its cations' strongest Bragg peak is over half a perfect crystal's. Glassy ones have 0.15 to 0.4 of it, and some lie between.", "The hybrid's gaps of these glasses can miss those of real films by about 2 eV either way. Silica's is 9.9 eV against a measured 8.9 (Afanas'ev and Stesmans, 2000), and MgO's barriers on GaN are 2.3 eV for holes and 0.1 for electrons, against a measured 1.2 and 2.8 (Supardan and colleagues, 2019)."], "against_photoemission": "This very pair wasn't compared. In the check's Al₂O₃ on GaN, the insulator's conduction edge over the channel's valence edge is 0.13 eV above the median of 3 series of measurements (whose values span 0.8 eV), and the barrier for holes is within 0.1 eV of the median of 2 series of measurements (whose values span 0.8 eV). In the check's Al₀.₆₄Ti₀.₃₆O₁.₆₈ on GaN, the insulator's conduction edge over the channel's valence edge is 1.55 eV above one group's measured value, and the barrier for holes is 0.66 eV above one group's measured value. In the check's SiO₂ on GaN, the barrier for holes is within 0.1 eV of the median of 2 series of measurements (whose values span 1.2 eV). Nitrogen moves the valence edge, and this design may miss by another amount.", "quench_ps": 13.8, "partly_crystallised": false, "strongest_bragg_peak_of_the_cations": 0.23, "barriers_ev": {"electrons": 2.092, "holes": 1.169}, "r2scan_gap_at_one_k_point_ev": 1.555, "largest_force_left_ev_angstrom": 0.127, "structure_from_learned_potential": {"lattice_angstrom": [[9.567, 5.524, 0.0], [-9.567, 5.524, 0.0], [0.0, 0.0, 46.65]], "sites_fractional": [["Ga", 0.0099, 0.5119, 0.601], ["Ga", 0.1737, 0.849, 0.5981], ["Ga", 0.0138, 0.9966, 0.6044], ["Ga", 0.1735, 0.3314, 0.6013], ["Ga", 0.3391, 0.6707, 0.6024], ["Ga", 0.3375, 0.1573, 0.6017], ["Ga", 0.5014, 0.4972, 0.6013], ["Ga", 0.6668, 0.8232, 0.6041], ["Ga", 0.5148, 0.9985, 0.6026], ["Ga", 0.6807, 0.3495, 0.6007], ["Ga", 0.8423, 0.6799, 0.6018], ["Ga", 0.8391, 0.1684, 0.5977], ["N", 0.1748, 0.6768, 0.5877], ["N", 0.3519, 0.0009, 0.5864], ["N", 0.1728, 0.1664, 0.5872], ["N", 0.3355, 0.5013, 0.5883], ["N", 0.5099, 0.8322, 0.5878], ["N", 0.5037, 0.331, 0.5884], ["N", 0.6694, 0.6638, 0.5879], ["N", 0.8372, 0.997, 0.5902], ["N", 0.6759, 0.176, 0.5886], ["N", 0.8469, 0.5145, 0.5868], ["N", 0.0039, 0.8352, 0.5849], ["N", 0.0059, 0.3391, 0.5889], ["Ga", 0.1682, 0.6685, 0.5458], ["Ga", 0.336, 0.0005, 0.5453], ["Ga", 0.167, 0.1656, 0.546], ["Ga", 0.3337, 0.5004, 0.5462], ["Ga", 0.5014, 0.8331, 0.5462], ["Ga", 0.4998, 0.3327, 0.5462], ["Ga", 0.6672, 0.6666, 0.546], ["Ga", 0.8337, 0.9974, 0.5466], ["Ga", 0.6664, 0.1676, 0.5458], ["Ga", 0.8356, 0.5029, 0.5454], ["Ga", 0.9999, 0.8334, 0.5445], ["Ga", 0.0017, 0.335, 0.5457], ["N", 0.0, 0.5, 0.5321], ["N", 0.1667, 0.8333, 0.5321], ["N", 0.0, 0.0, 0.5321], ["N", 0.1667, 0.3333, 0.5321], ["N", 0.3333, 0.6667, 0.5321], ["N", 0.3333, 0.1667, 0.5321], ["N", 0.5, 0.5, 0.5321], ["N", 0.6667, 0.8333, 0.5321], ["N", 0.5, 0.0, 0.5321], ["N", 0.6667, 0.3333, 0.5321], ["N", 0.8333, 0.6667, 0.5321], ["N", 0.8333, 0.1667, 0.5321], ["Ga", 0.0, 0.5, 0.4901], ["Ga", 0.1667, 0.8333, 0.4901], ["Ga", 0.0, 0.0, 0.4901], ["Ga", 0.1667, 0.3333, 0.4901], ["Ga", 0.3333, 0.6667, 0.4901], ["Ga", 0.3333, 0.1667, 0.4901], ["Ga", 0.5, 0.5, 0.4901], ["Ga", 0.6667, 0.8333, 0.4901], ["Ga", 0.5, 0.0, 0.4901], ["Ga", 0.6667, 0.3333, 0.4901], ["Ga", 0.8333, 0.6667, 0.4901], ["Ga", 0.8333, 0.1667, 0.4901], ["N", 0.1667, 0.6667, 0.4764], ["N", 0.3333, 1.0, 0.4764], ["N", 0.1667, 0.1667, 0.4764], ["N", 0.3333, 0.5, 0.4764], ["N", 0.5, 0.8333, 0.4764], ["N", 0.5, 0.3333, 0.4764], ["N", 0.6667, 0.6667, 0.4764], ["N", 0.8333, 1.0, 0.4764], ["N", 0.6667, 0.1667, 0.4764], ["N", 0.8333, 0.5, 0.4764], ["N", 0.0, 0.8333, 0.4764], ["N", 1.0, 0.3333, 0.4764], ["Ga", 0.1667, 0.6667, 0.4344], ["Ga", 0.3333, 1.0, 0.4344], ["Ga", 0.1667, 0.1667, 0.4344], ["Ga", 0.3333, 0.5, 0.4344], ["Ga", 0.5, 0.8333, 0.4344], ["Ga", 0.5, 0.3333, 0.4344], ["Ga", 0.6667, 0.6667, 0.4344], ["Ga", 0.8333, 1.0, 0.4344], ["Ga", 0.6667, 0.1667, 0.4344], ["Ga", 0.8333, 0.5, 0.4344], ["Ga", 0.0, 0.8333, 0.4344], ["Ga", 1.0, 0.3333, 0.4344], ["N", 0.0, 0.5, 0.4207], ["N", 0.1667, 0.8333, 0.4207], ["N", 0.0, 0.0, 0.4207], ["N", 0.1667, 0.3333, 0.4207], ["N", 0.3333, 0.6667, 0.4207], ["N", 0.3333, 0.1667, 0.4207], ["N", 0.5, 0.5, 0.4207], ["N", 0.6667, 0.8333, 0.4207], ["N", 0.5, 0.0, 0.4207], ["N", 0.6667, 0.3333, 0.4207], ["N", 0.8333, 0.6667, 0.4207], ["N", 0.8333, 0.1667, 0.4207], ["Ga", 0.0, 0.5, 0.3788], ["Ga", 0.1667, 0.8333, 0.3788], ["Ga", 0.0, 0.0, 0.3788], ["Ga", 0.1667, 0.3333, 0.3788], ["Ga", 0.3333, 0.6667, 0.3788], ["Ga", 0.3333, 0.1667, 0.3788], ["Ga", 0.5, 0.5, 0.3788], ["Ga", 0.6667, 0.8333, 0.3788], ["Ga", 0.5, 0.0, 0.3788], ["Ga", 0.6667, 0.3333, 0.3788], ["Ga", 0.8333, 0.6667, 0.3788], ["Ga", 0.8333, 0.1667, 0.3788], ["N", 0.1667, 0.6667, 0.365], ["N", 0.3333, 1.0, 0.365], ["N", 0.1667, 0.1667, 0.365], ["N", 0.3333, 0.5, 0.365], ["N", 0.5, 0.8333, 0.365], ["N", 0.5, 0.3333, 0.365], ["N", 0.6667, 0.6667, 0.365], ["N", 0.8333, 1.0, 0.365], ["N", 0.6667, 0.1667, 0.365], ["N", 0.8333, 0.5, 0.365], ["N", 0.0, 0.8333, 0.365], ["N", 1.0, 0.3333, 0.365], ["H", 0.3333, 1.0, 0.3432], ["H", 0.1667, 0.1667, 0.3432], ["H", 0.3333, 0.5, 0.3432], ["H", 0.5, 0.8333, 0.3432], ["H", 0.6667, 0.6667, 0.3432], ["H", 0.6667, 0.1667, 0.3432], ["H", 0.8333, 0.5, 0.3432], ["H", 0.0, 0.8333, 0.3432], ["H", 1.0, 0.3333, 0.3432], ["Ga", 0.994, 0.5015, 0.002], ["Ga", 0.165, 0.8264, 0.9991], ["Ga", 0.9907, 0.9905, 0.9993], ["Ga", 0.1531, 0.3308, 0.0024], ["Ga", 0.3318, 0.6678, 0.9984], ["Ga", 0.3264, 0.1614, 0.0019], ["Ga", 0.4894, 0.489, 0.9956], ["Ga", 0.6632, 0.8303, 0.0001], ["Ga", 0.4949, 0.0038, 0.9966], ["Ga", 0.6652, 0.3374, 0.9992], ["Ga", 0.8283, 0.6642, 0.0037], ["Ga", 0.826, 0.1622, 0.0005], ["N", 0.167, 0.6648, 0.0141], ["N", 0.3262, 0.9948, 0.0137], ["N", 0.156, 0.1619, 0.0136], ["N", 0.3279, 0.4968, 0.0125], ["N", 0.4997, 0.8372, 0.0124], ["N", 0.4944, 0.3309, 0.0128], ["N", 0.6554, 0.6588, 0.0131], ["N", 0.8284, 0.9953, 0.014], ["N", 0.6614, 0.1671, 0.0139], ["N", 0.8275, 0.4995, 0.016], ["N", 0.0008, 0.8295, 0.0137], ["N", 0.9907, 0.3328, 0.0147], ["Ga", 0.1676, 0.6671, 0.0557], ["Ga", 0.3332, 0.9988, 0.0554], ["Ga", 0.165, 0.1656, 0.0557], ["Ga", 0.3338, 0.5005, 0.0549], ["Ga", 0.5002, 0.8349, 0.0547], ["Ga", 0.5003, 0.3342, 0.0551], ["Ga", 0.6639, 0.6651, 0.0554], ["Ga", 0.8327, 0.9994, 0.0557], ["Ga", 0.6655, 0.1665, 0.0552], ["Ga", 0.8323, 0.4991, 0.0568], ["Ga", 0.0015, 0.8334, 0.0557], ["Ga", 0.9984, 0.3332, 0.0563], ["N", 0.0, 0.5, 0.0694], ["N", 0.1667, 0.8333, 0.0694], ["N", 0.0, 0.0, 0.0694], ["N", 0.1667, 0.3333, 0.0694], ["N", 0.3333, 0.6667, 0.0694], ["N", 0.3333, 0.1667, 0.0694], ["N", 0.5, 0.5, 0.0694], ["N", 0.6667, 0.8333, 0.0694], ["N", 0.5, 0.0, 0.0694], ["N", 0.6667, 0.3333, 0.0694], ["N", 0.8333, 0.6667, 0.0694], ["N", 0.8333, 0.1667, 0.0694], ["Ga", 0.0, 0.5, 0.1113], ["Ga", 0.1667, 0.8333, 0.1113], ["Ga", 0.0, 0.0, 0.1113], ["Ga", 0.1667, 0.3333, 0.1113], ["Ga", 0.3333, 0.6667, 0.1113], ["Ga", 0.3333, 0.1667, 0.1113], ["Ga", 0.5, 0.5, 0.1113], ["Ga", 0.6667, 0.8333, 0.1113], ["Ga", 0.5, 0.0, 0.1113], ["Ga", 0.6667, 0.3333, 0.1113], ["Ga", 0.8333, 0.6667, 0.1113], ["Ga", 0.8333, 0.1667, 0.1113], ["N", 0.1667, 0.6667, 0.1251], ["N", 0.3333, 1.0, 0.1251], ["N", 0.1667, 0.1667, 0.1251], ["N", 0.3333, 0.5, 0.1251], ["N", 0.5, 0.8333, 0.1251], ["N", 0.5, 0.3333, 0.1251], ["N", 0.6667, 0.6667, 0.1251], ["N", 0.8333, 1.0, 0.1251], ["N", 0.6667, 0.1667, 0.1251], ["N", 0.8333, 0.5, 0.1251], ["N", 0.0, 0.8333, 0.1251], ["N", 1.0, 0.3333, 0.1251], ["Ga", 0.1667, 0.6667, 0.167], ["Ga", 0.3333, 1.0, 0.167], ["Ga", 0.1667, 0.1667, 0.167], ["Ga", 0.3333, 0.5, 0.167], ["Ga", 0.5, 0.8333, 0.167], ["Ga", 0.5, 0.3333, 0.167], ["Ga", 0.6667, 0.6667, 0.167], ["Ga", 0.8333, 1.0, 0.167], ["Ga", 0.6667, 0.1667, 0.167], ["Ga", 0.8333, 0.5, 0.167], ["Ga", 0.0, 0.8333, 0.167], ["Ga", 1.0, 0.3333, 0.167], ["N", 0.0, 0.5, 0.1807], ["N", 0.1667, 0.8333, 0.1807], ["N", 0.0, 0.0, 0.1807], ["N", 0.1667, 0.3333, 0.1807], ["N", 0.3333, 0.6667, 0.1807], ["N", 0.3333, 0.1667, 0.1807], ["N", 0.5, 0.5, 0.1807], ["N", 0.6667, 0.8333, 0.1807], ["N", 0.5, 0.0, 0.1807], ["N", 0.6667, 0.3333, 0.1807], ["N", 0.8333, 0.6667, 0.1807], ["N", 0.8333, 0.1667, 0.1807], ["Ga", 0.0, 0.5, 0.2227], ["Ga", 0.1667, 0.8333, 0.2227], ["Ga", 0.0, 0.0, 0.2227], ["Ga", 0.1667, 0.3333, 0.2227], ["Ga", 0.3333, 0.6667, 0.2227], ["Ga", 0.3333, 0.1667, 0.2227], ["Ga", 0.5, 0.5, 0.2227], ["Ga", 0.6667, 0.8333, 0.2227], ["Ga", 0.5, 0.0, 0.2227], ["Ga", 0.6667, 0.3333, 0.2227], ["Ga", 0.8333, 0.6667, 0.2227], ["Ga", 0.8333, 0.1667, 0.2227], ["N", 0.1667, 0.6667, 0.2364], ["N", 0.3333, 1.0, 0.2364], ["N", 0.1667, 0.1667, 0.2364], ["N", 0.3333, 0.5, 0.2364], ["N", 0.5, 0.8333, 0.2364], ["N", 0.5, 0.3333, 0.2364], ["N", 0.6667, 0.6667, 0.2364], ["N", 0.8333, 1.0, 0.2364], ["N", 0.6667, 0.1667, 0.2364], ["N", 0.8333, 0.5, 0.2364], ["N", 0.0, 0.8333, 0.2364], ["N", 1.0, 0.3333, 0.2364], ["H", 0.3333, 1.0, 0.2583], ["H", 0.1667, 0.1667, 0.2583], ["H", 0.3333, 0.5, 0.2583], ["H", 0.5, 0.8333, 0.2583], ["H", 0.6667, 0.6667, 0.2583], ["H", 0.6667, 0.1667, 0.2583], ["H", 0.8333, 0.5, 0.2583], ["H", 0.0, 0.8333, 0.2583], ["H", 1.0, 0.3333, 0.2583], ["O", 0.2896, 0.7253, 0.858], ["N", 0.5706, 0.2846, 0.7301], ["O", 0.8071, 0.2726, 0.7302], ["O", 0.5898, 0.0551, 0.7241], ["Al", 0.6678, 0.2528, 0.8039], ["N", 0.1617, 0.5906, 0.6921], ["Si", 0.8303, 0.8729, 0.6581], ["O", 0.1158, 0.2979, 0.9615], ["O", 0.94, 0.9277, 0.9621], ["O", 0.1898, 0.0638, 0.6791], ["N", 0.1562, 0.6129, 0.9117], ["O", 0.4017, 0.2665, 0.7722], ["Al", 0.6593, 0.6738, 0.8813], ["Al", 0.8721, 0.7034, 0.7692], ["N", 0.3632, 0.6092, 0.7403], ["Si", 0.2522, 0.9993, 0.6576], ["O", 0.7496, 0.4273, 0.6365], ["Al", 0.103, 0.6355, 0.7859], ["O", 0.6633, 0.7805, 0.9587], ["N", 0.345, 0.6952, 0.642], ["O", 0.8166, 0.6545, 0.9621], ["N", 0.7054, 0.3678, 0.9588], ["O", 0.2083, 0.8379, 0.9578], ["Si", 0.6619, 0.2214, 0.7132], ["Al", 0.2687, 0.2911, 0.9495], ["O", 0.0597, 0.556, 0.6413], ["O", 0.4859, 0.1473, 0.8159], ["Al", 0.4888, 0.6582, 0.9451], ["N", 0.0708, 0.801, 0.7733], ["O", 0.887, 0.4728, 0.6894], ["Al", 0.8431, 0.7093, 0.7059], ["Si", 0.1114, 0.3259, 0.8404], ["O", 0.2569, 0.0509, 0.9121], ["O", 0.7747, 0.9335, 0.8216], ["Si", 0.74, 0.4341, 0.6705], ["Al", 0.3256, 0.0224, 0.9436], ["N", 0.8516, 0.8722, 0.6931], ["N", 0.9691, 0.5906, 0.8147], ["O", 0.2672, 0.8815, 0.8124], ["N", 0.8163, 0.1604, 0.9605], ["O", 0.17, 0.9886, 0.6263], ["O", 0.0195, 0.7441, 0.7128], ["N", 0.7394, 0.6522, 0.7984], ["O", 0.8275, 0.5519, 0.7419], ["N", 0.5356, 0.6598, 0.8447], ["Al", 0.4103, 0.9497, 0.7154], ["Si", 0.2048, 0.6821, 0.658], ["O", 0.9679, 0.4796, 0.8697], ["N", 0.6494, 0.2536, 0.6782], ["Si", 0.3988, 0.2138, 0.7403], ["N", 0.1981, 0.0761, 0.8098], ["O", 0.275, 0.6536, 0.7968], ["O", 0.0335, 0.1822, 0.8233], ["O", 0.9286, 0.275, 0.6554], ["Al", 0.0415, 0.0366, 0.8314], ["Si", 0.962, 0.2291, 0.9409], ["Al", 0.6731, 0.1923, 0.9523], ["O", 0.5124, 0.4894, 0.64], ["O", 0.063, 0.2169, 0.6922], ["O", 0.6659, 0.3855, 0.7824], ["N", 0.814, 0.7695, 0.9105], ["Si", 0.3029, 0.6818, 0.7162], ["Si", 0.3987, 0.6485, 0.7766], ["O", 0.1989, 0.8274, 0.6572], ["O", 0.4087, 0.1371, 0.6406], ["Si", 0.8161, 0.7967, 0.946], ["Al", 0.4322, 0.4972, 0.7259], ["Al", 0.4399, 0.4534, 0.9115], ["Al", 0.649, 0.9684, 0.8069], ["Al", 0.0022, 0.577, 0.7211], ["O", 0.9892, 0.1276, 0.9208], ["O", 0.2707, 0.3062, 0.9116], ["O", 0.3324, 0.017, 0.8616], ["Al", 0.7458, 0.1128, 0.7489], ["O", 0.3978, 0.0248, 0.683], ["N", 0.5627, 0.003, 0.6425], ["N", 0.3536, 0.6908, 0.9584], ["O", 0.9953, 0.8557, 0.8242], ["N", 0.0917, 0.7986, 0.8831], ["Al", 0.0085, 0.4385, 0.6713], ["N", 0.4376, 0.4664, 0.9539], ["O", 0.6905, 0.1191, 0.785], ["O", 0.5033, 0.4499, 0.8771], ["N", 0.4951, 0.0604, 0.9582], ["O", 0.5188, 0.64, 0.9084], ["N", 0.7987, 0.6529, 0.8632], ["Al", 0.1351, 0.8908, 0.7374], ["Al", 0.6639, 0.7544, 0.8136], ["Al", 0.5062, 0.8268, 0.6593], ["O", 0.8826, 0.7933, 0.6358], ["O", 0.2893, 0.1511, 0.9624], ["O", 0.3269, 0.0446, 0.7356], ["Al", 0.3687, 0.2173, 0.8076], ["O", 0.5755, 0.5078, 0.7484], ["O", 0.0652, 0.4251, 0.8244], ["Si", 0.449, 0.4788, 0.8464], ["N", 0.5388, 0.7916, 0.7921], ["O", 0.488, 0.3888, 0.8226], ["N", 0.6477, 0.7805, 0.6503], ["O", 0.9893, 0.5513, 0.9648], ["Si", 0.9416, 0.4536, 0.8354], ["O", 0.2733, 0.8016, 0.7317], ["O", 0.4345, 0.8087, 0.6959], ["O", 0.0674, 0.5533, 0.7526], ["O", 0.4792, 0.5703, 0.6919], ["O", 0.7866, 0.3183, 0.8307], ["O", 0.1607, 0.2866, 0.6393], ["N", 0.0694, 0.0166, 0.7338], ["Si", 0.9889, 0.4884, 0.9042], ["Si", 0.897, 0.9415, 0.7275], ["Si", 0.1941, 0.9773, 0.8822], ["N", 0.8827, 0.5561, 0.9139], ["Si", 0.024, 0.2013, 0.6588], ["O", 0.929, 0.0387, 0.6457], ["Al", 0.8675, 0.6688, 0.828], ["O", 0.1087, 0.0579, 0.8697], ["O", 0.9499, 0.3453, 0.9208], ["O", 0.2834, 0.4064, 0.8414], ["Al", 0.109, 0.1908, 0.8937], ["Si", 0.2195, 0.7441, 0.8866], ["O", 0.8177, 0.0144, 0.7418], ["N", 0.7137, 0.5667, 0.6817], ["Si", 0.6699, 0.4296, 0.7487], ["O", 0.0706, 0.2955, 0.8733], ["Al", 0.5613, 0.4912, 0.7894], ["Al", 0.1603, 0.1488, 0.7069], ["Si", 0.8438, 0.5235, 0.9494], ["Si", 0.5254, 0.1137, 0.6594], ["Si", 0.9043, 0.6978, 0.8927], ["Al", 0.4056, 0.7337, 0.8307], ["O", 0.8236, 0.7785, 0.7414], ["O", 0.5091, 0.9388, 0.8331], ["O", 0.3368, 0.8522, 0.9114], ["O", 0.4208, 0.5226, 0.7878], ["Si", 0.2565, 0.735, 0.9383], ["Si", 0.1372, 0.9076, 0.8029], ["Si", 0.3953, 0.9929, 0.8325], ["Si", 0.5854, 0.5961, 0.6658], ["O", 0.3294, 0.2935, 0.7213]]}, "structure_after_r2scan": {"lattice_angstrom": [[9.567, 5.524, 0.0], [-9.567, 5.524, 0.0], [0.0, 0.0, 46.65]], "sites_fractional": [["Ga", 0.0099, 0.5122, 0.6011], ["Ga", 0.1737, 0.8492, 0.5991], ["Ga", 0.0125, 0.996, 0.6046], ["Ga", 0.1731, 0.3319, 0.6013], ["Ga", 0.3387, 0.6712, 0.6025], ["Ga", 0.3367, 0.1578, 0.6016], ["Ga", 0.5015, 0.4978, 0.6014], ["Ga", 0.6665, 0.8236, 0.6043], ["Ga", 0.5146, 0.9993, 0.6027], ["Ga", 0.6802, 0.3499, 0.6008], ["Ga", 0.8421, 0.6806, 0.6018], ["Ga", 0.839, 0.1689, 0.5986], ["N", 0.1746, 0.6774, 0.5878], ["N", 0.3508, 0.0011, 0.5866], ["N", 0.1721, 0.1669, 0.5872], ["N", 0.3357, 0.5018, 0.5883], ["N", 0.5098, 0.8329, 0.5878], ["N", 0.5036, 0.3319, 0.5884], ["N", 0.6693, 0.6645, 0.5879], ["N", 0.8369, 0.9976, 0.5901], ["N", 0.6759, 0.1766, 0.5886], ["N", 0.8468, 0.5148, 0.5869], ["N", 0.0049, 0.8357, 0.585], ["N", 0.0056, 0.3395, 0.5889], ["Ga", 0.1682, 0.6689, 0.546], ["Ga", 0.3358, 0.0003, 0.5454], ["Ga", 0.1669, 0.1658, 0.546], ["Ga", 0.3337, 0.5005, 0.5463], ["Ga", 0.5015, 0.8332, 0.5463], ["Ga", 0.4997, 0.3328, 0.5463], ["Ga", 0.6672, 0.6668, 0.5461], ["Ga", 0.8336, 0.9976, 0.5468], ["Ga", 0.6666, 0.1677, 0.546], ["Ga", 0.8357, 0.5031, 0.5456], ["Ga", 0.0001, 0.8334, 0.5447], ["Ga", 0.0016, 0.3349, 0.5458], ["N", 0.0, 0.5, 0.5321], ["N", 0.1667, 0.8333, 0.5321], ["N", 0.0, 0.0, 0.5321], ["N", 0.1667, 0.3333, 0.5321], ["N", 0.3333, 0.6667, 0.5321], ["N", 0.3333, 0.1667, 0.5321], ["N", 0.5, 0.5, 0.5321], ["N", 0.6667, 0.8333, 0.5321], ["N", 0.5, 0.0, 0.5321], ["N", 0.6667, 0.3333, 0.5321], ["N", 0.8333, 0.6667, 0.5321], ["N", 0.8333, 0.1667, 0.5321], ["Ga", 0.0, 0.5, 0.4901], ["Ga", 0.1667, 0.8333, 0.4901], ["Ga", 0.0, 0.0, 0.4901], ["Ga", 0.1667, 0.3333, 0.4901], ["Ga", 0.3333, 0.6667, 0.4901], ["Ga", 0.3333, 0.1667, 0.4901], ["Ga", 0.5, 0.5, 0.4901], ["Ga", 0.6667, 0.8333, 0.4901], ["Ga", 0.5, 0.0, 0.4901], ["Ga", 0.6667, 0.3333, 0.4901], ["Ga", 0.8333, 0.6667, 0.4901], ["Ga", 0.8333, 0.1667, 0.4901], ["N", 0.1667, 0.6667, 0.4764], ["N", 0.3333, 1.0, 0.4764], ["N", 0.1667, 0.1667, 0.4764], ["N", 0.3333, 0.5, 0.4764], ["N", 0.5, 0.8333, 0.4764], ["N", 0.5, 0.3333, 0.4764], ["N", 0.6667, 0.6667, 0.4764], ["N", 0.8333, 1.0, 0.4764], ["N", 0.6667, 0.1667, 0.4764], ["N", 0.8333, 0.5, 0.4764], ["N", 0.0, 0.8333, 0.4764], ["N", 1.0, 0.3333, 0.4764], ["Ga", 0.1667, 0.6667, 0.4344], ["Ga", 0.3333, 1.0, 0.4344], ["Ga", 0.1667, 0.1667, 0.4344], ["Ga", 0.3333, 0.5, 0.4344], ["Ga", 0.5, 0.8333, 0.4344], ["Ga", 0.5, 0.3333, 0.4344], ["Ga", 0.6667, 0.6667, 0.4344], ["Ga", 0.8333, 1.0, 0.4344], ["Ga", 0.6667, 0.1667, 0.4344], ["Ga", 0.8333, 0.5, 0.4344], ["Ga", 0.0, 0.8333, 0.4344], ["Ga", 1.0, 0.3333, 0.4344], ["N", 0.0, 0.5, 0.4207], ["N", 0.1667, 0.8333, 0.4207], ["N", 0.0, 0.0, 0.4207], ["N", 0.1667, 0.3333, 0.4207], ["N", 0.3333, 0.6667, 0.4207], ["N", 0.3333, 0.1667, 0.4207], ["N", 0.5, 0.5, 0.4207], ["N", 0.6667, 0.8333, 0.4207], ["N", 0.5, 0.0, 0.4207], ["N", 0.6667, 0.3333, 0.4207], ["N", 0.8333, 0.6667, 0.4207], ["N", 0.8333, 0.1667, 0.4207], ["Ga", 0.0, 0.5, 0.3788], ["Ga", 0.1667, 0.8333, 0.3788], ["Ga", 0.0, 0.0, 0.3788], ["Ga", 0.1667, 0.3333, 0.3788], ["Ga", 0.3333, 0.6667, 0.3788], ["Ga", 0.3333, 0.1667, 0.3788], ["Ga", 0.5, 0.5, 0.3788], ["Ga", 0.6667, 0.8333, 0.3788], ["Ga", 0.5, 0.0, 0.3788], ["Ga", 0.6667, 0.3333, 0.3788], ["Ga", 0.8333, 0.6667, 0.3788], ["Ga", 0.8333, 0.1667, 0.3788], ["N", 0.1667, 0.6667, 0.365], ["N", 0.3333, 1.0, 0.365], ["N", 0.1667, 0.1667, 0.365], ["N", 0.3333, 0.5, 0.365], ["N", 0.5, 0.8333, 0.365], ["N", 0.5, 0.3333, 0.365], ["N", 0.6667, 0.6667, 0.365], ["N", 0.8333, 1.0, 0.365], ["N", 0.6667, 0.1667, 0.365], ["N", 0.8333, 0.5, 0.365], ["N", 0.0, 0.8333, 0.365], ["N", 1.0, 0.3333, 0.365], ["H", 0.3333, 1.0, 0.3432], ["H", 0.1667, 0.1667, 0.3432], ["H", 0.3333, 0.5, 0.3432], ["H", 0.5, 0.8333, 0.3432], ["H", 0.6667, 0.6667, 0.3432], ["H", 0.6667, 0.1667, 0.3432], ["H", 0.8333, 0.5, 0.3432], ["H", 0.0, 0.8333, 0.3432], ["H", 1.0, 0.3333, 0.3432], ["Ga", 0.9927, 0.5013, 0.0019], ["Ga", 0.1639, 0.8255, 0.999], ["Ga", 0.9896, 0.9894, 0.9992], ["Ga", 0.1515, 0.33, 0.0022], ["Ga", 0.33, 0.667, 0.9985], ["Ga", 0.3251, 0.1599, 0.0017], ["Ga", 0.4871, 0.4877, 0.9956], ["Ga", 0.662, 0.8293, 0.0002], ["Ga", 0.4936, 0.0029, 0.9966], ["Ga", 0.6643, 0.3369, 0.9992], ["Ga", 0.827, 0.6633, 0.0035], ["Ga", 0.8248, 0.1611, 0.0005], ["N", 0.1656, 0.6644, 0.0142], ["N", 0.3251, 0.9938, 0.0137], ["N", 0.1551, 0.1615, 0.0135], ["N", 0.3265, 0.496, 0.0125], ["N", 0.4987, 0.8361, 0.0124], ["N", 0.493, 0.3299, 0.0128], ["N", 0.6545, 0.6579, 0.0131], ["N", 0.8275, 0.9943, 0.014], ["N", 0.6603, 0.1665, 0.0138], ["N", 0.8264, 0.4991, 0.0161], ["N", 0.9996, 0.8286, 0.0136], ["N", 0.9897, 0.3325, 0.0146], ["Ga", 0.1674, 0.6671, 0.0556], ["Ga", 0.3331, 0.9987, 0.0553], ["Ga", 0.1648, 0.1656, 0.0556], ["Ga", 0.3336, 0.5004, 0.0548], ["Ga", 0.5002, 0.8349, 0.0546], ["Ga", 0.5001, 0.3341, 0.055], ["Ga", 0.6637, 0.6649, 0.0553], ["Ga", 0.8325, 0.9993, 0.0556], ["Ga", 0.6652, 0.1665, 0.055], ["Ga", 0.8321, 0.4991, 0.0567], ["Ga", 0.0014, 0.8334, 0.0556], ["Ga", 0.9983, 0.3333, 0.0561], ["N", 0.0, 0.5, 0.0694], ["N", 0.1667, 0.8333, 0.0694], ["N", 0.0, 0.0, 0.0694], ["N", 0.1667, 0.3333, 0.0694], ["N", 0.3333, 0.6667, 0.0694], ["N", 0.3333, 0.1667, 0.0694], ["N", 0.5, 0.5, 0.0694], ["N", 0.6667, 0.8333, 0.0694], ["N", 0.5, 0.0, 0.0694], ["N", 0.6667, 0.3333, 0.0694], ["N", 0.8333, 0.6667, 0.0694], ["N", 0.8333, 0.1667, 0.0694], ["Ga", 0.0, 0.5, 0.1113], ["Ga", 0.1667, 0.8333, 0.1113], ["Ga", 0.0, 0.0, 0.1113], ["Ga", 0.1667, 0.3333, 0.1113], ["Ga", 0.3333, 0.6667, 0.1113], ["Ga", 0.3333, 0.1667, 0.1113], ["Ga", 0.5, 0.5, 0.1113], ["Ga", 0.6667, 0.8333, 0.1113], ["Ga", 0.5, 0.0, 0.1113], ["Ga", 0.6667, 0.3333, 0.1113], ["Ga", 0.8333, 0.6667, 0.1113], ["Ga", 0.8333, 0.1667, 0.1113], ["N", 0.1667, 0.6667, 0.1251], ["N", 0.3333, 1.0, 0.1251], ["N", 0.1667, 0.1667, 0.1251], ["N", 0.3333, 0.5, 0.1251], ["N", 0.5, 0.8333, 0.1251], ["N", 0.5, 0.3333, 0.1251], ["N", 0.6667, 0.6667, 0.1251], ["N", 0.8333, 1.0, 0.1251], ["N", 0.6667, 0.1667, 0.1251], ["N", 0.8333, 0.5, 0.1251], ["N", 0.0, 0.8333, 0.1251], ["N", 1.0, 0.3333, 0.1251], ["Ga", 0.1667, 0.6667, 0.167], ["Ga", 0.3333, 1.0, 0.167], ["Ga", 0.1667, 0.1667, 0.167], ["Ga", 0.3333, 0.5, 0.167], ["Ga", 0.5, 0.8333, 0.167], ["Ga", 0.5, 0.3333, 0.167], ["Ga", 0.6667, 0.6667, 0.167], ["Ga", 0.8333, 1.0, 0.167], ["Ga", 0.6667, 0.1667, 0.167], ["Ga", 0.8333, 0.5, 0.167], ["Ga", 0.0, 0.8333, 0.167], ["Ga", 1.0, 0.3333, 0.167], ["N", 0.0, 0.5, 0.1807], ["N", 0.1667, 0.8333, 0.1807], ["N", 0.0, 0.0, 0.1807], ["N", 0.1667, 0.3333, 0.1807], ["N", 0.3333, 0.6667, 0.1807], ["N", 0.3333, 0.1667, 0.1807], ["N", 0.5, 0.5, 0.1807], ["N", 0.6667, 0.8333, 0.1807], ["N", 0.5, 0.0, 0.1807], ["N", 0.6667, 0.3333, 0.1807], ["N", 0.8333, 0.6667, 0.1807], ["N", 0.8333, 0.1667, 0.1807], ["Ga", 0.0, 0.5, 0.2227], ["Ga", 0.1667, 0.8333, 0.2227], ["Ga", 0.0, 0.0, 0.2227], ["Ga", 0.1667, 0.3333, 0.2227], ["Ga", 0.3333, 0.6667, 0.2227], ["Ga", 0.3333, 0.1667, 0.2227], ["Ga", 0.5, 0.5, 0.2227], ["Ga", 0.6667, 0.8333, 0.2227], ["Ga", 0.5, 0.0, 0.2227], ["Ga", 0.6667, 0.3333, 0.2227], ["Ga", 0.8333, 0.6667, 0.2227], ["Ga", 0.8333, 0.1667, 0.2227], ["N", 0.1667, 0.6667, 0.2364], ["N", 0.3333, 1.0, 0.2364], ["N", 0.1667, 0.1667, 0.2364], ["N", 0.3333, 0.5, 0.2364], ["N", 0.5, 0.8333, 0.2364], ["N", 0.5, 0.3333, 0.2364], ["N", 0.6667, 0.6667, 0.2364], ["N", 0.8333, 1.0, 0.2364], ["N", 0.6667, 0.1667, 0.2364], ["N", 0.8333, 0.5, 0.2364], ["N", 0.0, 0.8333, 0.2364], ["N", 1.0, 0.3333, 0.2364], ["H", 0.3333, 1.0, 0.2583], ["H", 0.1667, 0.1667, 0.2583], ["H", 0.3333, 0.5, 0.2583], ["H", 0.5, 0.8333, 0.2583], ["H", 0.6667, 0.6667, 0.2583], ["H", 0.6667, 0.1667, 0.2583], ["H", 0.8333, 0.5, 0.2583], ["H", 0.0, 0.8333, 0.2583], ["H", 1.0, 0.3333, 0.2583], ["O", 0.2859, 0.724, 0.8579], ["N", 0.5676, 0.2874, 0.7296], ["O", 0.803, 0.2742, 0.7309], ["O", 0.5864, 0.0565, 0.7243], ["Al", 0.6643, 0.2522, 0.8037], ["N", 0.1589, 0.5932, 0.6919], ["Si", 0.8294, 0.8759, 0.6581], ["O", 0.1129, 0.2946, 0.9613], ["O", 0.9349, 0.9239, 0.9623], ["O", 0.1915, 0.0679, 0.6793], ["N", 0.1527, 0.6103, 0.9116], ["O", 0.3992, 0.2667, 0.7722], ["Al", 0.6537, 0.6708, 0.8815], ["Al", 0.8684, 0.7057, 0.7695], ["N", 0.3605, 0.61, 0.7401], ["Si", 0.253, 0.0032, 0.6577], ["O", 0.7453, 0.4283, 0.6366], ["Al", 0.099, 0.6356, 0.7857], ["O", 0.6588, 0.7768, 0.959], ["N", 0.3445, 0.6964, 0.642], ["O", 0.8118, 0.651, 0.9621], ["N", 0.7037, 0.3656, 0.9589], ["O", 0.2063, 0.8356, 0.9579], ["Si", 0.659, 0.2228, 0.7134], ["Al", 0.2657, 0.2867, 0.9494], ["O", 0.058, 0.558, 0.6412], ["O", 0.4828, 0.1474, 0.816], ["Al", 0.4848, 0.6557, 0.9451], ["N", 0.0674, 0.8014, 0.7731], ["O", 0.8841, 0.4744, 0.6895], ["Al", 0.8395, 0.7104, 0.7063], ["Si", 0.1069, 0.3219, 0.8407], ["O", 0.2519, 0.047, 0.9122], ["O", 0.7669, 0.9308, 0.8222], ["Si", 0.7371, 0.4359, 0.6706], ["Al", 0.3239, 0.0183, 0.9432], ["N", 0.85, 0.8739, 0.6931], ["N", 0.9662, 0.5896, 0.8146], ["O", 0.2642, 0.8818, 0.8123], ["N", 0.8143, 0.1585, 0.9606], ["O", 0.1699, 0.9926, 0.6266], ["O", 0.0168, 0.7466, 0.7126], ["N", 0.7349, 0.6513, 0.7985], ["O", 0.8246, 0.5546, 0.7414], ["N", 0.5271, 0.656, 0.8447], ["Al", 0.407, 0.9512, 0.7155], ["Si", 0.204, 0.6838, 0.6579], ["O", 0.9633, 0.4789, 0.8695], ["N", 0.6482, 0.2549, 0.6783], ["Si", 0.3964, 0.2161, 0.7402], ["N", 0.1942, 0.0758, 0.8098], ["O", 0.2705, 0.653, 0.7965], ["O", 0.023, 0.177, 0.8242], ["O", 0.9272, 0.2784, 0.6552], ["Al", 0.038, 0.0348, 0.8315], ["Si", 0.959, 0.2272, 0.9407], ["Al", 0.671, 0.1901, 0.9522], ["O", 0.5108, 0.4917, 0.64], ["O", 0.0614, 0.2195, 0.6922], ["O", 0.6638, 0.385, 0.782], ["N", 0.8079, 0.7649, 0.9107], ["Si", 0.2992, 0.6826, 0.7163], ["Si", 0.3944, 0.6471, 0.7765], ["O", 0.1991, 0.8296, 0.6561], ["O", 0.4097, 0.1398, 0.6406], ["Si", 0.8112, 0.7928, 0.946], ["Al", 0.4303, 0.4992, 0.7258], ["Al", 0.4355, 0.4519, 0.9115], ["Al", 0.6431, 0.9666, 0.8072], ["Al", 0.9971, 0.5793, 0.7212], ["O", 0.9853, 0.1252, 0.9205], ["O", 0.268, 0.3028, 0.9116], ["O", 0.329, 0.0157, 0.8618], ["Al", 0.7412, 0.1129, 0.7491], ["O", 0.3963, 0.0253, 0.6827], ["N", 0.5622, 0.004, 0.6425], ["N", 0.3496, 0.6879, 0.9584], ["O", 0.9915, 0.8544, 0.8239], ["N", 0.0875, 0.7965, 0.8832], ["Al", 0.006, 0.4416, 0.6714], ["N", 0.4335, 0.4632, 0.9537], ["O", 0.6844, 0.117, 0.7849], ["O", 0.4992, 0.4482, 0.8772], ["N", 0.4935, 0.0578, 0.9581], ["O", 0.514, 0.6376, 0.9085], ["N", 0.793, 0.6503, 0.8632], ["Al", 0.1323, 0.8929, 0.7373], ["Al", 0.6585, 0.7522, 0.8142], ["Al", 0.5046, 0.8279, 0.6595], ["O", 0.8828, 0.799, 0.6353], ["O", 0.2864, 0.1471, 0.9624], ["O", 0.3254, 0.0469, 0.7354], ["Al", 0.3651, 0.2177, 0.8076], ["O", 0.5732, 0.5093, 0.7483], ["O", 0.0651, 0.4247, 0.8249], ["Si", 0.4444, 0.4757, 0.8463], ["N", 0.5336, 0.7899, 0.7924], ["O", 0.4878, 0.3892, 0.8225], ["N", 0.6469, 0.7822, 0.6501], ["O", 0.9866, 0.5513, 0.9649], ["Si", 0.9398, 0.4524, 0.835], ["O", 0.2708, 0.8035, 0.7318], ["O", 0.4312, 0.8104, 0.6958], ["O", 0.0646, 0.5547, 0.7521], ["O", 0.4783, 0.5723, 0.6918], ["O", 0.7851, 0.3161, 0.8302], ["O", 0.1594, 0.2896, 0.6394], ["N", 0.0677, 0.0192, 0.7338], ["Si", 0.9851, 0.4863, 0.9039], ["Si", 0.8955, 0.9441, 0.7275], ["Si", 0.1897, 0.9747, 0.8822], ["N", 0.8802, 0.5547, 0.9139], ["Si", 0.0229, 0.2048, 0.6589], ["O", 0.9273, 0.0425, 0.6459], ["Al", 0.864, 0.6673, 0.8282], ["O", 0.1047, 0.0555, 0.8698], ["O", 0.9454, 0.3432, 0.9208], ["O", 0.2783, 0.3933, 0.8409], ["Al", 0.1063, 0.189, 0.8937], ["Si", 0.2151, 0.7417, 0.8865], ["O", 0.8157, 0.0173, 0.7415], ["N", 0.7131, 0.5702, 0.6815], ["Si", 0.6675, 0.4312, 0.7485], ["O", 0.0693, 0.2962, 0.8739], ["Al", 0.5576, 0.491, 0.7893], ["Al", 0.159, 0.152, 0.7071], ["Si", 0.8412, 0.5215, 0.9492], ["Si", 0.5253, 0.1152, 0.6594], ["Si", 0.8991, 0.6953, 0.8926], ["Al", 0.4009, 0.7325, 0.8305], ["O", 0.8217, 0.7815, 0.7415], ["O", 0.5047, 0.9381, 0.8333], ["O", 0.3328, 0.8498, 0.9114], ["O", 0.4156, 0.52, 0.7875], ["Si", 0.2528, 0.7319, 0.9381], ["Si", 0.134, 0.9074, 0.8028], ["Si", 0.3916, 0.9928, 0.8325], ["Si", 0.5843, 0.5985, 0.6658], ["O", 0.3272, 0.2966, 0.7215]]}, "definitions": "The barrier for holes is the channel's valence edge less the insulator's, and that for electrons is the insulator's conduction edge less the channel's. By our own rule, the glass's valence edge passes over one filled level for every 20 anions, which in oxides usually puts it 0.2 to 0.7 eV under the highest, and with nitrogen can put it further. Its conduction edge passes over up to as many empty levels that are spread over fewer than ten atoms.", "run_times": ["r²SCAN and HSE06 on the channel's crystal (4 atoms): 11 s on 16 vCPUs (Intel Xeon).", "melt, quench and vibrations of the glass with PET-MAD, 6 runs (126 atoms): 1,967 to 2,327 s each on 4 vCPUs (Intel Xeon).", "r²SCAN relaxation of the glass in the DFT code, 6 runs (126 atoms): 115 to 253 s each on 16 vCPUs (AMD EPYC, Intel Xeon).", "levels of the glass in the DFT code, once with HSE06 and twice with dielectric-dependent PBE0, 6 runs (126 atoms): 173 to 290 s each on 16 vCPUs (AMD EPYC, Intel Xeon).", "melt and quench of the insulator on the channel with PET-MAD, 10 runs (307 atoms): 826 to 2,222 s each on 16 vCPUs (AMD EPYC, Intel Xeon).", "r²SCAN relaxation of the stack in the DFT code, 10 runs (397 atoms): 378 to 1,148 s each on 16 vCPUs (Intel Xeon)."]}